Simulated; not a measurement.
{"formula": "NbRuPt", "space_group": "Cmcm", "property": "relaxed structure and formation energy", "method": {"name": "r²SCAN", "program": "dft", "known_error": "On alloys and other crystals with few anions or none in our tests, it missed measured formation enthalpies by 0.05 eV per atom and volumes by 1.5% on average. Its competing phases and elements may have used any of our builds. Put on one zero, their energies agreed within 0.13 meV per atom in nine of ten, but about one magnetic run in fifty ended in another state."}, "notes": ["A learned potential took the relaxation's first steps, and DFT finished it. No distortion of lower symmetry was looked for, except any that an order of spins or orbitals brings, so the crystal may be unstable against one.", "The values with spin–orbit coupling rest on a further run, with no atom moved. All the others leave it out.", "The hull is built from a list of measured and predicted phases of these elements, in the same method. Most of those were relaxed by a learned potential and then loosely by DFT, which in a few left the potential's cell as it was.", "In our tests the cohesive energies of 22 transition metals missed by 0.4 eV per atom on average, and a compound carries its elements' errors in proportion.", "The states at the Fermi level are averaged over about 0.1 eV.", "The formation energy is relative to bcc Nb, hcp Ru and fcc Pt."], "values": {"formation_energy_eV_per_atom": -0.463, "energy_above_hull_meV_per_atom": 108, "cohesive_energy_eV_per_atom": 6.6, "band_gap_eV": 0.0, "states_at_fermi_level_per_eV_per_atom": 0.89, "unenhanced_sommerfeld_coefficient_mJ_per_K2_per_mol_of_atoms": 2.09, "density_g_per_cm3": 13.89, "volume_Å3_per_atom": 15.51, "magnetic_order": "none", "formation_energy_with_spin_orbit_eV_per_atom": -0.457, "band_gap_with_spin_orbit_eV": 0.0, "states_at_fermi_level_with_spin_orbit_per_eV_per_atom": 0.9, "dimensions_of_bonding": 3, "is_polar": false, "nearest_neighbours_Å": {"Nb–Ru": 2.64, "Pt–Pt": 2.76}, "neighbours": {"Nb": "4 Ru (2 at 2.64 and 2 at 2.65 Å), 6 Pt (4 at 2.83 and 2 at 2.92 Å) and 2 Nb at 3.10 Å [cuboctahedron]", "Ru": "4 Nb (2 at 2.64 and 2 at 2.65 Å), 4 Pt (2 at 2.79 and 2 at 2.82 Å) and 4 Ru at 2.82 Å [cuboctahedron]", "Pt": "2 Pt at 2.76 Å, 4 Ru (2 at 2.79 and 2 at 2.82 Å) and 6 Nb (4 at 2.83 and 2 at 2.92 Å) [cuboctahedron]"}, "lowest_mixture_of_other_formulas": [{"formula": "NbRu2Pt", "space_group": "P4/mmm", "share_of_atoms": 0.667, "formation_energy_eV_per_atom": -0.442, "structure_is_from": "Alexandria"}, {"formula": "NbPt", "space_group": "P4/mmm", "share_of_atoms": 0.333, "formation_energy_eV_per_atom": -0.71, "structure_is_by_analogy": true}], "energy_above_that_mixture_meV_per_atom": 68}, "structure": {"cell": {"a": 3.968, "b": 11.728, "c": 3.998}, "sites": [["Nb", "4c", 0, 0.1013, 0.25], ["Ru", "4c", 0, 0.7511, 0.25], ["Pt", "4c", 0, 0.4188, 0.25]], "relaxed_in": "r²SCAN", "before_relaxation": {"source": "a calculated one from the Alexandria database", "space_group": "Cmcm", "cell": {"a": 3.992, "b": 11.849, "c": 4.02}, "sites": [["Nb", "4c", 0, 0.1, 0.25], ["Ru", "4c", 0, 0.7513, 0.25], ["Pt", "4c", 0, 0.4187, 0.25]]}}, "notes_on_the_results": {"notes": ["The crystal lies 108 meV per atom above another structure of this formula, one from our own calculations in space group Cmmm. That structure has a formation energy of −0.571 eV per atom and 15.3 Å³ per atom, and is listed with 6 atoms in its primitive cell. On its own mesh of k-points, that structure's gap is zero in r²SCAN.", "No lower state came from starting with parallel or opposed spins."]}, "run_times": {"relaxation_and_ground_state": ["The learned potential PET-MAD, first guess at the structure, which DFT may not use (6 atoms): 12 s on 4 vCPUs (AMD EPYC).", "r²SCAN single point, 18 runs: from 8 s (6 atoms, 420 k-points, light settings) to 44 s (12 atoms, 210 k-points, spin-polarised, light settings) on 4 vCPUs (Intel Xeon), summing to 7.0 min.", "r²SCAN single point, 2 runs (12 atoms, spin-polarised, light settings): 13 s (200 k-points) and 18 s (270 k-points) on 16 vCPUs.", "r²SCAN relaxation (6 atoms, 400 k-points, 5 steps): 30 s on 4 vCPUs (Intel Xeon).", "r²SCAN relaxation (6 atoms, 900 k-points, 5 steps): 11 s on 16 vCPUs (AMD EPYC).", "r²SCAN single point with band energies (6 atoms, 480 k-points, bands at 358 k-points): 9 s on 16 vCPUs (AMD EPYC).", "r²SCAN single point with density of states (6 atoms, 300 k-points, 2,400-point k-mesh for the density of states): 17 s on 4 vCPUs (Intel Xeon).", "r²SCAN+SOC single point with density of states (6 atoms, 300 k-points, 2,400-point k-mesh for the density of states): 16 s on 16 vCPUs (AMD EPYC).", "Together these used 50 vCPU-minutes."]}}